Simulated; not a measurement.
{"formula": "RbLuMnSe3", "space_group": "Cmcm", "property": "relaxed structure and formation energy", "method": {"name": "r²SCAN+rVV10", "program": "dft"}, "notes": ["A learned potential took the relaxation's first steps, and DFT finished it. No distortion of lower symmetry was looked for, except any that an order of spins or orbitals brings, so the crystal may be unstable against one.", "The hull is built from a list of measured and predicted phases of these elements, in the same method. Most of those were relaxed by a learned potential and then loosely by DFT, which in a few left the potential's cell as it was.", "In our tests the cohesive energies of 22 transition metals missed by 0.4 eV per atom on average, and a compound carries its elements' errors in proportion.", "A label such as Se1 counts that element's sites, in the structure's order.", "Our list of phases has no other structure of this formula, so none was compared.", "Its gap is called direct or indirect in the zone of the magnetic cell, which is twice as large as the crystal's primitive cell and folds its bands.", "Without a U, the gap in r²SCAN+rVV10 of a compound with moments on an open d shell can be several times too narrow.", "r²SCAN+rVV10 can choose the wrong magnetic order, or give one to a crystal that really has none."], "structure": {"cell": {"a": 4.088, "b": 15.054, "c": 10.779}, "sites": [["Rb", "4c", 0, 0.2576, 0.25], ["Lu", "4a", 0, 0, 0], ["Mn", "4c", 0, 0.5396, 0.25], ["Se", "4c", 0, 0.9407, 0.25], ["Se", "8f", 0, 0.3765, 0.553]], "relaxed_in": "r²SCAN+rVV10", "before_relaxation": {"source": "a calculated one, made by putting other elements into a structure from the Materials Project or the Crystallography Open Database and relaxing it with the learned potential PET-OMat", "space_group": "Cmcm", "cell": {"a": 4.148, "b": 15.597, "c": 10.887}, "sites": [["Rb", "4c", 0, 0.2575, 0.25], ["Lu", "4a", 0, 0, 0], ["Mn", "4c", 0, 0.5379, 0.25], ["Se", "4c", 0, 0.9414, 0.25], ["Se", "8f", 0, 0.3811, 0.5547]]}}, "values": {"formation_energy_eV_per_atom": -1.629, "energy_above_hull_meV_per_atom": 0, "cohesive_energy_eV_per_atom": 4.46, "band_gap_eV": 2.16, "gap_is_direct": false, "least_direct_gap_eV": 2.18, "density_g_per_cm3": 5.53, "volume_Å3_per_atom": 27.64, "magnetic_order": "antiferromagnetic", "kind_of_order_is_decided_in_this_method": true, "net_moment_μB_per_formula_unit": 0.0, "dimensions_of_bonding": 3, "is_polar": false, "nearest_neighbours_Å": {"Mn–Se": 2.47, "Lu–Se": 2.82, "Rb–Se": 3.43}, "neighbours": {"Rb": "8 Se (2 at 3.43, 4 at 3.57 and 2 at 3.72 Å)", "Lu": "6 Se (4 at 2.82 and 2 at 2.84 Å) [LuSe₆ octahedron]", "Mn": "4 Se (2 at 2.47 and 2 at 2.53 Å) [MnSe₄ tetrahedron, angles 108 to 119°]", "Se1": "2 Mn at 2.53 Å (108° apart), 2 Lu at 2.84 Å and 2 Rb at 3.43 Å", "Se2": "1 Mn at 2.47 Å, 2 Lu at 2.82 Å and 3 Rb (2 at 3.57 and 1 at 3.72 Å)"}, "shortest_distances_of_other_pairs_Å": {"Lu–Mn": 3.43, "Rb–Mn": 3.87}, "lowest_mixture_of_other_formulas": [{"formula": "RbLuSe2", "space_group": "R-3m", "share_of_atoms": 0.667, "formation_energy_eV_per_atom": -1.97, "structure_is_from": "the Materials Project"}, {"formula": "MnSe", "space_group": "P6_3/mmc", "share_of_atoms": 0.333, "formation_energy_eV_per_atom": -0.93, "structure_is_from": "the Materials Project"}], "energy_above_that_mixture_meV_per_atom": -5}, "notes_on_the_results": {"notes": ["Through its 6 Se, Lu shares edges with 2 Lu and 4 Mn, and corners with 2 Lu (Lu–Se–Lu 143°). Through its 4 Se, Mn shares edges with 4 Lu, and corners with 2 Mn (Mn–Se–Mn 108°). That count leaves out Rb.", "The formation energy is relative to bcc Rb, hcp Lu (ferromagnetic in r²SCAN+rVV10, unlike the real metal; the moments lower that metal by about 25 meV per Lu atom), antiferromagnetic δ-Mn (lower in r²SCAN+rVV10 than its usual form) and trigonal Se.", "The relaxed crystal is itself among the listed phases, one from OQMD."], "on_the_method": {"known_error": "On compounds with a large volume per atom in our tests, it missed measured formation enthalpies by 0.06 eV per atom and volumes by 1.7% on average. Its competing phases and elements may have used any of our builds. Put on one zero, their energies agreed within 0.13 meV per atom in nine of ten, but about one magnetic run in fifty ended in another state."}}, "run_times": {"relaxation_and_ground_state": ["r²SCAN+rVV10 single point, 4 runs (12 atoms, 48 k-points, spin-polarised): from 9 s to 21 s (both of those: light settings) on 4 vCPUs (AMD EPYC), summing to 55 s.", "r²SCAN+rVV10 single point, 9 runs (spin-polarised): from 7 s (24 atoms, 24 k-points, light settings) to 23 s (24 atoms, 60 k-points) on 16 vCPUs, summing to 1.8 min.", "r²SCAN+rVV10 relaxation, 2 runs (spin-polarised): 16 s (12 atoms, 48 k-points, 6 steps) and 17 s (24 atoms, 16 k-points, 4 steps) on 16 vCPUs (AMD EPYC).", "r²SCAN+rVV10 single point with band energies, 3 runs (24 atoms, 60 k-points, spin-polarised): from 62 s (bands at 60 k-points) to 2.5 min (bands at 70 k-points) on 16 vCPUs, summing to 4.5 min.", "Together these used 1.9 vCPU-hours."]}}